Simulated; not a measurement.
{"formula": "TiRuRhGa", "space_group": "F-43m", "property": "optical response and colour of a metal", "method": {"name": "r²SCAN", "program": "dft", "known_error": "In our tests on 21 metals, its reflectance near 633 nm missed the measured one by 4 percentage points in the median, but by 19 to 28 in copper, TiN and AuAl₂, and in an earlier test by 38 in VN."}, "notes": ["The spectrum is that of independent particles, without local fields or spin–orbit coupling. The free electrons' damping isn't calculated, but taken as 0.1 eV. The transitions between bands are smeared by 0.1 eV, and their lifetimes, which would smooth peaks and dips, are left out.", "A reflectance is a flat surface's at normal incidence, and the colour is that of its mirror reflection in daylight. They and ε are means over polarisations. The film is free-standing and has that mean ε, and the sunlight is AM1.5G. The sphere is far smaller than the wavelength, and a value for a range is a mean over photon energy. The dip is the lowest clear local minimum from 390 to 750 nm, and its place is only rough."], "caution": "Some of these results are doubtful; see the notes after them.", "structure": {"cell": {"a": 6.054}, "sites": [["Ti", "4a", 0, 0, 0], ["Ru", "4c", 0.25, 0.25, 0.25], ["Rh", "4d", 0.75, 0.75, 0.75], ["Ga", "4b", 0.5, 0.5, 0.5]], "relaxed_in": "r²SCAN", "starting_structure": "a calculated one from the Alexandria database"}, "values": {"unscreened_plasma_energy_of_free_electrons_eV": null, "lowest_plasmon_eV": null, "interband_onset_eV": null, "reflectance_percent": {"450 nm": 53, "550 nm": 51, "633 nm": 53, "650 nm": 53}, "permittivity_at_633_nm": {"ε1": 16, "ε2": 26}, "dip_in_reflectance": {"wavelength_nm": 480, "reflectance_percent": 48}, "interband_ε2": {"0.5 eV": 17, "0.75 eV": 14, "1 eV": 23, "1.25 eV": 29, "1.5 eV": 27, "2 eV": 25, "3 eV": 28, "5 eV": 11}, "colour_CIELAB": {"L*": 77, "a*": 3, "b*": -1, "C*": 3}, "sunlight_absorbed_by_an_opaque_piece_percent": 46, "daylight_through_a_10_nm_film_percent": 18, "absorption_of_a_small_sphere_in_water_um2_per_um3": {"400 to 700 nm": 6.7, "700 to 1350 nm": 2.5}, "mean_interband_ε2_from_800_to_2500_nm": 22}, "ground_state": {"method": "r²SCAN", "program": "dft", "energy_above_hull_meV_per_atom": 0, "magnetic_order": "none"}, "notes_on_the_results": {"notes": ["In this method it is a semimetal, whose few free carriers depend on how the Fermi level is smeared. Their plasma energy comes out about 1.2 eV, which is too rough to count as a value, and the plasmon gets none either.", "Up to 8 eV, the mean ε₂ of the transitions between bands has local peaks of 29 at 1.2 eV and 37 at 3.2 eV. It is already over 1 at 0.3 eV, the lowest energy that is looked at, so no onset is given.", "Between 0.5 and 5 eV, a small sphere of it in water absorbs with its most prominent peak at 2.56 eV, where its cross-section for each volume is 7.8 μm² per μm³ and ε is 14 + 20i. By 5 eV that cross-section has risen further, to 43. The sphere's plasmon needs ε₁ near −3.5 and a small ε₂."]}, "run_times": {"this_property": ["r²SCAN single point with independent-particle optics (4 atoms, 10×10×10 k-mesh, 33 empty bands): 2.6 min on 4 vCPUs (AMD EPYC)."]}}